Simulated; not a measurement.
{"formula": "Sc2Ti2GeSi", "space_group": "P4mm", "property": "phonon-limited electrical resistivity", "method": {"name": "An attempt at harmonic phonons and their coupling to the electrons by linear response in r²SCAN, without spin–orbit coupling, and then at the Boltzmann equation, whose result our own script scales to the converged plasma energy", "program": "dft", "known_error": "In our tests it gave 0.35 to 1.6 times the measured resistivities of 37 compounds, and typically 0.85 times."}, "notes": ["Ge and Si are ordered here on sites with like surroundings, over which a real sample may mix them at random. The resistivity is the ordered model's. Scattering by disorder is left out, and can far outweigh the phonons', so the disordered alloy's may be many times higher.", "The remaining notes are on the crystal's structure and ground state.", "r²SCAN can give a metal moments that are too large, or that the real one lacks, and can choose the wrong order."], "caution": "Some of these results are doubtful; see the notes after them.", "values": {"resistivity_300K_microohm_cm": null}, "structure": {"cell": {"a": 3.895, "c": 7.277}, "sites": [["Sc", "1a", 0, 0, 0], ["Sc", "1b", 0.5, 0.5, 0.3059], ["Ti", "2c", 0.5, 0, 0.6576], ["Ge", "1a", 0, 0, 0.3937], ["Si", "1b", 0.5, 0.5, 0.9122]], "relaxed_in": "r²SCAN", "starting_structure": "a calculated one from the Open Quantum Materials Database"}, "ground_state": {"method": "r²SCAN", "program": "dft", "energy_above_hull_meV_per_atom": 0, "magnetic_order": "antiferromagnetic"}, "notes_on_the_results": {"notes": ["No value is given. The ground state has moments, which a run in PBEsol didn't keep, and this calculation is of the crystal without them.", "The run's numbers follow all the same. They may be far off.", "The DFT code relaxed the crystal again in r²SCAN, where its volume is 0.5% smaller. Linear response gave its harmonic phonons and their coupling to the electrons, on a mesh that stands for a supercell 12 Å wide. The electrons' smearing of 0.4 eV, with which the phonons were calculated, can hide a weak charge-density wave. For the sums over the Fermi surface, the phonons and their coupling were interpolated onto a much denser mesh.", "By the Boltzmann equation, phonons give a perfect crystal 46.4 μΩ cm at 300 K, as the inverse of its mean conductivity. It is 37.0 in the plane of a and b, and 93.7 along c.", "Carriers, in r²SCAN: a plasma energy of 2.54 eV, 0.58 states per eV per atom at the Fermi level, and a root mean square speed of 0.28 × 10⁶ m/s. The plasma energy is a root mean square over directions. It is 2.86 in the plane of a and b, and 1.71 along c.", "Scattering: λ = 0.26, and λ_tr = 0.27 with each collision counted by how much it turns the current. Half of λ_tr comes from phonons under 25.3 meV. The lifetime, by Drude's formula, is 16.4 fs.", "In μΩ cm, the resistivity is 1207 λ_tr over the square of the plasma energy in eV, times 0.92 for how fully 300 K excites the phonons, and times 0.99 for the rest: the current favours the states that scatter least, and the bands change within kT of the Fermi level. With only the temperature and the phonons' excitation changed, as in Ziman's formula, it rises by 0.389% per K at 300 K, and falls to 4.85 μΩ cm at 77 K, where that formula errs high. Half of the resistivity at 77 K comes from phonons under 20.2 meV.", "The mean free path, weighted by the current, is 4.95 nm. A square wire 8 nm wide along a, the best of three directions at right angles, would have 49.7 μΩ cm, if its walls scatter every electron diffusely. Wires in other directions may differ: in our two tests on cubic metals, they gave up to 7% more in NiAl, and about twice as much in ReO₃.", "By Drude's formula, the resistivity is scaled from the plasma energy on the Fermi surface's mesh to the converged one. The mean free path isn't scaled, and its change with the mesh isn't given. With an eighth of the points on the mesh for the Fermi surface, the resistivity comes out 1% lower, and the wire's differs by 1%. The full mesh's density of states is within 3% of the converged one. The phonons' own mesh wasn't refined. At q = (0.5, 0, 0), q = (0.5, 0, 0.5), q = (0.5, 0.5, 0) and q = (0.5, 0.5, 0.5) in the reciprocal axes of the cell that is given, where a distortion would double the primitive cell, the phonons are merely interpolated, so an instability there could be missed."]}, "run_times": {"this_property": ["r²SCAN single point, 2 runs (6 atoms): 6 s (72 k-points) and 19 s (810 k-points) on 4 vCPUs (Intel Xeon).", "r²SCAN relaxation (6 atoms, 384 k-points, 5 steps): 20 s on 4 vCPUs (Intel Xeon).", "r²SCAN DFPT electron–phonon coupling with its ground state, Boltzmann resistivity and Eliashberg equations (6 atoms, 486 k-points, 18-point q-mesh, 9,216-point fine k- and q-mesh): 7.2 min on 60 vCPUs (Intel Xeon).", "Together these used 7.2 vCPU-hours."]}}